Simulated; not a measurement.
{"formula": "Cs2RbTiCl6", "space_group": "C2/m", "property": "a calculation that gave no result", "of": {"calculation": "magnetocrystalline anisotropy", "settings": {"functional": "r2SCAN", "self-consistent": false}}, "method": {"name": "magnetocrystalline anisotropy, for the crystal as relaxed in r²SCAN+U+rVV10 (U = 1.4 eV on Ti)", "program": "dft"}, "notes": ["The remaining notes are on the crystal's structure and ground state.", "The crystal's structure is within 0.1 Å of space group I4/m.", "In our tests on five chlorides and bromides, the gap in r²SCAN with a U was up to 1.5 eV too narrow.", "r²SCAN+U+rVV10 can choose the wrong magnetic order, or give one to a crystal that really has none.", "A U can give moments to a compound with one d electron that really has none, as it does the metal SrVO₃, and VO₂, whose ions really pair.", "With a U, an order of the d orbitals can distort a crystal far more than it really does."], "caution": "The crystal's structure or ground state is in some doubt; see the notes after the results.", "structure": {"cell": {"a": 10.766, "b": 11.156, "c": 7.595, "beta": 134.75}, "sites": [["Cs", "4g", 0, 0.2506, 0], ["Rb", "2c", 0, 0, 0.5], ["Ti", "2d", 0, 0.5, 0.5], ["Cl", "4h", 0, 0.2789, 0.5], ["Cl", "4i", 0.2295, 0, 0.3956], ["Cl", "4i", 0.3311, 0, 0.0611]], "relaxed_in": "r²SCAN+U+rVV10 (U = 1.4 eV on Ti)", "starting_structure": "a calculated one from the Alexandria database"}, "ground_state": {"method": "r²SCAN+U+rVV10", "program": "dft", "energy_above_hull_meV_per_atom": 8, "magnetic_order": "ferromagnetic", "kind_of_order_is_decided_in_this_method": false}, "notes_on_the_results": {"notes": ["The anisotropy is not settled, since second variation couldn't be solved, and self-consistent runs alone aren't made for an order of so low a symmetry. The finest k-mesh has 48 points, with a smearing of 0.05 eV.", "The remaining notes are on the crystal's structure and ground state.", "The crystal's relaxation moved far from the starting structure.", "The crystal's relaxation began in space group Fm-3m with 10 atoms in the primitive cell, and didn't keep that symmetry.", "The magnetic order is undecided, since the lowest states are too close to rank with confidence. The spins lie 7.6 Å or more apart and hardly couple, so they would be paramagnetic at all but the lowest temperatures.", "The gap depends on the order: in r²SCAN+U+rVV10 and on the same k-points, another state, with opposed spins and no net moment, has a gap that is 0.13 eV wider."]}, "run_times": {"this_calculation": ["r²SCAN single point with force-theorem magnetic anisotropy, stopped by an error (10 atoms, 3×3×3 k-mesh, spin-polarised): 19 s on 16 vCPUs (Intel Xeon).", "r²SCAN single point (10 atoms, 3×3×3 k-mesh, spin-polarised): 31 s on 4 vCPUs (Intel Xeon).", "r²SCAN single point (10 atoms, 48 k-points, spin-polarised): 11 s on 16 vCPUs (AMD EPYC).", "pymatgen, Ewald sums of magnetic dipoles: 1 s on 4 vCPUs (Intel Xeon).", "Together these used 10 vCPU-minutes."]}}